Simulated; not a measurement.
{"formula": "Ba2Mg3F10", "space_group": "C2/m", "property": "point defect", "of": {"defect": "Li on Mg's site", "site": ["Mg", "4i", 0.3227, 0, 0.984]}, "method": {"name": "DD-RSH-CAM supercell at one k-point, with the atoms held where r²SCAN left them after a search in PBEsol, and corrected for its size", "program": "VASP 6.6.1, with our DFT code for the band gap and the permittivities, and pydefect 0.10.1 for the correction", "known_error": "Four deep acceptors' levels were 0.4 to 1.2 eV deeper than measured."}, "notes": ["VASP then ran DD-RSH-CAM on four of the defect's structures and on the perfect cell, with the atoms held. Those are the states that were stable in r²SCAN or might become so, and the hybrid hasn't tested any other charge. The valence-band top is the perfect cell's highest level, moved by r²SCAN's step from its k-point to the true top, and the gap of 13.4 eV is DD-RSH-CAM's by our DFT code. DD-RSH-CAM's share of exact exchange falls from 100% at short range to 45% at long range, which is the inverse of the crystal's electronic permittivity, and is half way between at 0.3 Å.", "This Li has no valence electron left to give once the defect's charge is −1, so at +1 the further holes are on the host's atoms. Only the nearest neighbours are listed, so longer bonds may be left out.", "The remaining notes are on the crystal's structure and ground state.", "The gap of a halide in r²SCAN is typically 25 to 35% too narrow, by our tests."], "caution": "Some of these results are doubtful; see the notes after them.", "structure": {"cell": {"a": 18.487, "b": 5.931, "c": 7.783, "beta": 112}, "sites": [["Ba", "4i", 0.1143, 0, 0.7203], ["Ba", "4i", 0.2172, 0, 0.3154], ["Mg", "4g", 0, 0.2465, 0], ["Mg", "4i", 0.3227, 0, 0.984], ["Mg", "4i", 0.4262, 0, 0.5456], ["F", "4e", 0.25, 0.25, 0], ["F", "4h", 0, 0.2805, 0.5], ["F", "4i", 0.0168, 0, 0.1801], ["F", "4i", 0.2634, 0, 0.7195], ["F", "4i", 0.3664, 0, 0.2566], ["F", "4i", 0.4781, 0, 0.8179], ["F", "8j", 0.1107, 0.2473, 0.0263], ["F", "8j", 0.148, 0.262, 0.4736]], "relaxed_in": "r²SCAN", "starting_structure": "a calculated one from the Materials Project"}, "values": {"host_band_gap_eV": 13.41, "stable_charges": [1, 0, -1], "further_charges_may_be_stable": true, "transition_levels": [{"charges": "+1/0", "above_valence_band_eV": 0.6, "below_conduction_band_eV": 12.8}, {"charges": "0/-1", "above_valence_band_eV": 4.11, "below_conduction_band_eV": 9.3}]}, "ground_state": {"method": "r²SCAN", "program": "our DFT code", "energy_above_hull_meV_per_atom": 0, "magnetic_order": "none"}, "notes_on_the_results": {"notes": ["Charges from +1 to −1 were calculated, in a supercell of 60 atoms whose images lie 9.7 Å apart. There, at one mean-value k-point, away from Γ, VASP relaxed 14 defect structures with PBEsol, and then, with r²SCAN, the best at each charge that the defect held. A relaxation stops, often at its first step in the second functional, once it is predicted to gain under 4 meV more in the first or 8 meV in the second, and that gain is counted. One that runs out of steps may have up to 50 meV left. The size correction (after Kumagai and Oba) uses a static permittivity of 8.7 to 11.4 by axis. Of three sites it is on the one that is lowest at a charge of −1, by 0.08 and 0.17 eV in PBEsol. Its other charges were started only there, and on another site its levels may differ.", "As the Fermi level rises through the gap, the defect's charge goes from +1 to 0, then −1. (+1/0) lies 0.60 eV above the valence-band top and 12.80 eV below the conduction-band bottom. (0/−1) lies 4.11 eV above the valence-band top and 9.30 eV below the conduction-band bottom.", "Counting from the valence-band top, the study from r²SCAN's energies, in HSE06's gap of 9.5 eV, has (0/−1) at 2.76 eV. That puts (0/−1) 6.73 eV below HSE06's conduction-band bottom. That study's energy at a charge of 0 isn't plain r²SCAN's, whose self-interaction tends to spread a carrier. The trapped hole's energy is taken from its orbital, as calculated in the same structure without that carrier.", "At a charge of −1, it has 6 F at 1.96 to 2.16 Å, where Mg had 6 F at 1.94 to 2.04 Å. At a charge of 0, with one unpaired electron and 79% of the atoms' spin on one F, it has 6 F at 1.91 to 2.18 Å, where Mg had 6 F at 1.94 to 2.04 Å. At a charge of +1, it has 5 F at 1.81 to 2.21 Å, where Mg had 6 F at 1.94 to 2.04 Å (of which 1 F is now 2.42 Å away), and lies 0.3 Å off the site, and one F atom has moved 1.4 Å off its site.", "At a charge of +1, DD-RSH-CAM leaves a force of 5.1 eV/Å, net of any in the perfect cell, on an atom, so that state might gain up to some tenths of an eV by relaxing. With self-interaction taken out, the study in r²SCAN traps a hole 2.76 eV from the valence-band top, at a charge of 0. Methods can differ by half an eV or more on such a carrier, even on one structure.", "No starting structure put a second hole into the first one's distortion, so a state with two may lie lower than any here, which would deepen its level or add one.", "In the study in r²SCAN, the last hole at a charge of +1 is bound hardly more deeply, if at all, than one that traps itself in the perfect crystal, which gains 1.97 eV with its self-interaction avoided. So it may belong or pass to the host, and that charge may not be stable. In our tests on seven alkali halides, DD-RSH-CAM's gap was within 0.45 eV of the measured one in five, and 0.8 and 1.3 eV too wide in the two fluorides. So this gap may be too wide, and levels may lie nearer one edge or both than is given."]}, "run_times": {"this_property": ["Our DFT code, r²SCAN DFPT permittivity and Born charges with their ground state (30 atoms, 24 k-points, further k-points of its own for the field's response): 4 s on one H100 GPU.", "Our DFT code, RPA@r²SCAN dielectric matrix at one q-point with its ground state (30 atoms, 3 k-points, 1,651 empty bands, 150 eV screening cutoff): 61 s on 16 vCPUs (AMD EPYC).", "Our DFT code, DD-RSH-CAM single point (30 atoms, 16 k-points): 1.8 min on 16 vCPUs (AMD EPYC).", "Our DFT code, DD-RSH-CAM's screened stand-in single point with band energies (30 atoms, 16 k-points, bands at 1 k-point): 2.2 min on 16 vCPUs (AMD EPYC).", "Our DFT code, r²SCAN single point (30 atoms, 24 k-points): 8 s on 16 vCPUs (Intel Xeon).", "Our DFT code, HSE06 single point with band energies (30 atoms, 16 k-points, bands at 1 k-point): 2.1 min on 16 vCPUs (AMD EPYC).", "Our DFT code, r²SCAN single point with band energies (30 atoms, 48 k-points, bands at 4 k-points): 13 s on 16 vCPUs (AMD EPYC).", "Our DFT code, r²SCAN DFPT Γ-point phonons, permittivity and Born charges with their ground state (30 atoms, 24 k-points, further k-points of its own for the field's response): 5 s on one H100 GPU.", "pydefect, finite-size charge corrections, 24 runs: 2 to 3 s each on 4 vCPUs, summing to 58 s.", "Its runs, timed or not, include those on the perfect crystal, and the semilocal search for the defect's structures."]}}